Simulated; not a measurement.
{"formula": "K4Er3ScO8", "space_group": "R-3m", "property": "point defect", "of": {"defect": "O vacancy", "site": ["O", "18h", 0.1617, 0.8383, 0.5607]}, "method": {"name": "DD-RSH-CAM supercell at one k-point, with the atoms held where r²SCAN left them after a search in PBEsol, and corrected for its size", "program": "VASP 6.6.1, with our DFT code for the band gap and the permittivities, and pydefect 0.10.1 for the correction", "known_error": "Seven anion vacancies' levels were 0.2 eV from measured ones on average."}, "notes": ["In our tests on nine oxides of Zn, Cd or main-group metals, DD-RSH-CAM's gap was always wider than the measured one, by 0.7 eV on average. So this gap may be too wide, and levels may lie nearer one edge or both than is given.", "The remaining notes are on the crystal's structure and ground state.", "Er is calculated as trivalent, with its 4f electrons held in the core, so their moment and levels are left out. Its PAW file is pslibrary's, regenerated with an added f projector that was set by agreement with VASP.", "The gap in r²SCAN is usually too narrow, but the 4f levels that are left out, above all Pr's and Tb's, can really lie inside a wide gap, and make the real one narrower still."], "caution": "Some of these results are doubtful; see the notes after them.", "structure": {"cell": {"a": 6.724, "c": 18.493}, "sites": [["K", "3a", 0, 0, 0], ["K", "9e", 0.5, 0, 0], ["Er", "9d", 0.5, 0, 0.5], ["Sc", "3b", 0, 0, 0.5], ["O", "6c", 0, 0, 0.2285], ["O", "18h", 0.1617, 0.8383, 0.5607]], "relaxed_in": "r²SCAN", "starting_structure": "a calculated one from the Alexandria database"}, "values": {"host_band_gap_eV": 7.31, "stable_charges": [2, 1, 0], "further_charges_may_be_stable": true, "transition_levels": [{"charges": "+2/+1", "above_valence_band_eV": 3.84, "below_conduction_band_eV": 3.47}, {"charges": "+1/0", "above_valence_band_eV": 5.38, "below_conduction_band_eV": 1.93}]}, "ground_state": {"method": "r²SCAN", "program": "our DFT code", "energy_above_hull_meV_per_atom": 11, "magnetic_order_without_4f_moments": "none"}, "notes_on_the_results": {"notes": ["Charges from +2 to 0 were calculated, in a supercell of 64 atoms whose images lie 9.9 Å apart. There, at one mean-value k-point, away from Γ, VASP relaxed six defect structures with PBEsol, and then, with r²SCAN, the best at each charge that the defect held. A relaxation stops, often at its first step in the second functional, once it is predicted to gain under 4 meV more in the first or 8 meV in the second, and that gain is counted. One that runs out of steps may have up to 50 meV left. The size correction (after Kumagai and Oba) uses a static permittivity of 8.7 to 18.5 by axis. Of two sites it is on the one that is lowest at a charge of +2, by 0.43 eV in PBEsol. Its other charges were started only there, and on another site its levels may differ.", "VASP then ran DD-RSH-CAM on three of the defect's structures and on the perfect cell, with the atoms held. Those are the states that were stable in r²SCAN or might become so, and the hybrid hasn't tested any other charge. The valence-band top is the perfect cell's highest level, moved by r²SCAN's step from its k-point to the true top, and the gap of 7.3 eV is DD-RSH-CAM's by our DFT code. The 4f electrons of Er are held in the core, so any band edge, level or trapping that they would bring is left out. DD-RSH-CAM's share of exact exchange falls from 100% at short range to 29% at long range, which is the inverse of the crystal's electronic permittivity, and is half way between at 0.3 Å.", "As the Fermi level rises through the gap, the defect's charge goes from +2 to +1, then 0. (+2/+1) lies 3.84 eV above the valence-band top and 3.47 eV below the conduction-band bottom. (+1/0) lies 5.38 eV above the valence-band top and 1.93 eV below the conduction-band bottom. No negative state was found to be stable in the gap.", "Counting from the valence-band top, the study from r²SCAN's energies, in HSE06's gap of 5.5 eV, has (+2/+1) at 2.70 eV; (+1/0) at 4.21 eV. That puts (+2/+1) 2.80 eV and (+1/0) 1.29 eV below HSE06's conduction-band bottom.", "At a charge of +2, its nearest Sc (at first 2.19 Å away) moves about 0.25 Å outwards, and its 2 nearest Er (at first 2.27 Å away) move about 0.25 Å outwards. At a charge of +1, with one unpaired electron and 82% of the atoms' spin on two Er, three K and one Sc, its nearest Sc (at first 2.19 Å away) moves about 0.2 Å outwards, and its 2 nearest Er (at first 2.27 Å away) move about 0.15 Å outwards. At a charge of 0, its nearest Sc (at first 2.19 Å away) moves about 0.05 Å outwards, and its 2 nearest Er (at first 2.27 Å away) move by under 0.05 Å on average.", "No run was made at a negative charge, since the search stops where PBEsol shows no level of the defect's own for more electrons, so such a state isn't ruled out."]}, "run_times": {"this_property": ["Our DFT code, r²SCAN DFPT permittivity and Born charges with their ground state (16 atoms, 50 k-points, 72-point k-mesh for the field's response in a reduced basis): 2.5 min on 16 vCPUs (Intel Xeon).", "Our DFT code, RPA@r²SCAN dielectric matrix at one q-point with its ground state (16 atoms, 4 k-points, 1,007 empty bands, 150 eV screening cutoff): 19 s on 16 vCPUs (Intel Xeon).", "Our DFT code, DD-RSH-CAM single point (16 atoms, 25 k-points): 25 s on 16 vCPUs (Intel Xeon).", "Our DFT code, DD-RSH-CAM's screened stand-in single point with band energies (16 atoms, 25 k-points, bands at 1 k-point): 61 s on 16 vCPUs (Intel Xeon).", "Our DFT code, r²SCAN single point (16 atoms, 50 k-points): 3 s on 4 vCPUs (AMD EPYC).", "Our DFT code, HSE06 single point with band energies (16 atoms, 25 k-points, bands at 1 k-point): 52 s on 16 vCPUs (Intel Xeon).", "Our DFT code, r²SCAN single point with band energies (16 atoms, 108 k-points, bands at 4 k-points): 19 s on 4 vCPUs (Intel Xeon).", "Our DFT code, r²SCAN DFPT Γ-point phonons, permittivity and Born charges with their ground state (16 atoms, 50 k-points, 72-point k-mesh for the field's response in a reduced basis): 8.0 min on 16 vCPUs (Intel Xeon).", "pydefect, finite-size charge corrections, 8 runs: 2 to 3 s each on 4 vCPUs (AMD EPYC), summing to 20 s.", "Its runs, timed or not, include those on the perfect crystal, and the semilocal search for the defect's structures."]}}